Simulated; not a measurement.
{"material": "amorphous Sb₅₀As₁₆Te₃₄", "family": "selector and phase-change alloys", "design": {"base": "Sb", "second": "Te", "second_percent": 34, "third": "As", "third_percent": 16, "fourth": null, "fourth_percent": 0}, "nominal_atomic_percent": {"As": 16.0, "Sb": 50.0, "Te": 34.0}, "method": "One cell of this glass, which learned potentials quenched from the melt and DFT then relaxed. One cell's values scatter about the glass's. The melts were cooled under a load, which was chosen to bring six trial glasses near their measured densities. So fast a quench leaves more disorder than a real glass has, and the composition may really crystallise or unmix. VASP then calculated the cells in r²SCAN+rVV10 at one k-point, without spin. A cell counts as relaxed if no force is over 0.15 eV/Å. A learned potential proposes how the ions follow a strain or a field, and directions in which it slides are pinned. That can leave one cell's modulus a fifth too high. The moduli are Voigt's averages, an upper bound. Neighbours are counted within 0.4 Å of the sum of their covalent radii but not across four-membered rings, and their means are over the atoms. The mean bond length averages each kind of bond's median. The formation energy is from the elements' crystals and molecules, whose runs had their own cutoff and k-meshes, with no correction. The electrons' responses are plain r²SCAN's. The spectrum is of independent electrons on a finer mesh, with the empty bands raised by HSE06's shift. Tauc's line is fitted where α is 100,000 to 400,000 per cm. The index is at 1550 nm, from that spectrum alone. The index leaves out the defects' absorption, below the Tauc gap or under 0.25 eV in r²SCAN. A nearly gapless cell's index can be a fifth from the others'.", "check_against_measurements": {"summary": "Against measurements on chalcogenide films and glasses, this method's mean error, and its root-mean-square error in a change, were: density 3% low and 4% (32 cases, and 1 with no value); Young's modulus 14% low and 20% (32 cases); index 7% high and 11% (18 cases); dielectric constant κ 4% high and 24% (8 cases, and 2 with no value); Tauc gap 22% low and 29% (27 cases). Over amorphous materials of all sorts, they were 1% high and 2% for 50 bond lengths, and 1% high and 13% for 53 coordination numbers. Between like materials the Tauc gap did no better than predicting no change. There were too few cases to judge dielectric constant κ. No formation energy or thermal conductivity was compared.", "properties": {"density": {"bar": "met", "least_change_taken_as_resolved": "10%"}, "Young's modulus": {"bar": "missed, with an error in a change of 20%, against a bar of 13% and 44% for predicting no change", "least_change_taken_as_resolved": "22%"}, "refractive index": {"bar": "missed, with an error in a change of 11%, against a bar of 3.5% and 22% for predicting no change", "least_change_taken_as_resolved": "13%"}, "mean bond length": {"bar": "missed, with an error in a change of 2.7% among films, against a bar of 2% and 22% for predicting no change", "least_change_taken_as_resolved": "4%"}, "mean coordination number": {"bar": "missed, with an error in a change of 13% (15% among films), against a bar of 10% and 69% for predicting no change", "least_change_taken_as_resolved": "17%"}}, "failed": {"Tauc gap, between like materials": "an error in a change of 29%, against a bar of 9% and 24% for predicting no change"}}, "atoms_in_the_cell": {"As": 16, "Sb": 50, "Te": 34}, "density_g_per_cm3": 5.879, "youngs_modulus_gpa": 23.745, "mean_coordination": 2.88, "mean_bond_length_angstrom": 2.819, "formation_energy_ev_per_atom": 0.061, "bulk_modulus_gpa": 20.996, "shear_modulus_gpa": 9.053, "failures": [], "structure_from_the_learned_potential": {"cubic_cell_side_angstrom": 14.693, "positions_angstrom": {"As": [[2.478, 10.906, 10.591], [6.633, 13.919, 9.719], [10.666, 13.937, 14.155], [10.678, 4.935, 4.536], [14.292, 9.255, 12.594], [8.388, 4.377, 4.088], [14.227, 10.691, 3.98], [0.673, 3.517, 9.487], [1.32, 5.427, 12.293], [4.972, 5.632, 12.574], [13.055, 0.893, 7.658], [0.473, 2.423, 5.876], [3.0, 5.308, 14.071], [11.794, 11.925, 0.403], [2.181, 3.338, 11.374], [0.267, 13.091, 12.845]], "Sb": [[13.667, 4.58, 13.298], [0.247, 2.855, 3.147], [8.605, 0.597, 10.868], [4.846, 0.989, 8.789], [11.276, 7.153, 13.742], [9.641, 12.769, 11.897], [11.283, 6.081, 7.625], [7.534, 4.111, 6.697], [4.751, 3.396, 2.577], [11.428, 2.667, 5.875], [11.573, 6.598, 10.493], [13.575, 8.065, 4.131], [9.829, 9.748, 5.794], [1.431, 5.973, 7.533], [12.903, 11.489, 12.098], [3.622, 14.0, 0.443], [13.498, 0.709, 11.508], [8.189, 3.987, 14.457], [11.325, 1.849, 1.013], [4.251, 12.708, 7.457], [5.172, 13.504, 12.597], [1.761, 0.455, 2.883], [13.152, 8.955, 0.322], [12.961, 3.48, 10.677], [1.096, 12.309, 8.755], [13.237, 13.482, 6.044], [2.481, 8.22, 10.341], [11.329, 11.779, 3.097], [8.146, 14.211, 0.559], [4.011, 5.038, 10.116], [1.703, 10.815, 13.171], [9.628, 0.696, 4.722], [3.774, 11.638, 4.808], [5.242, 10.83, 9.406], [14.117, 13.337, 0.714], [1.394, 10.429, 6.023], [0.604, 0.741, 9.25], [4.185, 8.564, 7.994], [8.141, 8.55, 11.417], [3.911, 8.451, 2.201], [13.037, 11.608, 9.204], [10.095, 3.542, 8.219], [7.356, 9.927, 2.263], [11.716, 14.201, 9.502], [7.216, 13.1, 7.258], [4.126, 1.231, 4.358], [7.214, 6.801, 4.203], [9.686, 6.08, 1.158], [2.525, 7.897, 14.456], [8.459, 2.075, 1.975]], "Te": [[3.542, 2.121, 0.183], [12.522, 0.047, 3.533], [8.562, 12.546, 2.991], [2.86, 3.049, 6.59], [8.824, 7.373, 7.049], [11.87, 4.535, 2.196], [14.315, 2.185, 14.613], [6.704, 1.162, 12.938], [1.433, 13.946, 5.47], [10.737, 9.29, 10.265], [6.105, 9.832, 4.881], [0.175, 6.955, 1.312], [10.22, 13.323, 6.605], [13.913, 4.744, 6.23], [5.029, 5.418, 5.258], [14.635, 7.892, 9.03], [5.465, 14.012, 2.551], [4.988, 8.236, 12.566], [7.016, 1.394, 6.03], [9.263, 9.127, 14.029], [10.436, 2.886, 13.195], [6.183, 6.894, 1.473], [8.913, 5.77, 11.236], [6.21, 3.29, 9.777], [10.611, 8.868, 3.055], [0.999, 11.159, 1.813], [1.682, 7.719, 5.139], [3.112, 0.159, 10.901], [4.986, 10.708, 0.866], [7.363, 11.608, 13.09], [6.189, 6.989, 9.081], [8.095, 10.73, 8.513], [2.323, 4.801, 3.054], [12.548, 9.374, 6.583]]}}, "structure_relaxed_by_dft": {"cubic_cell_side_angstrom": 14.863, "positions_angstrom": {"As": [[2.37, 11.249, 10.764], [6.638, 14.085, 9.91], [10.774, 14.017, 14.327], [10.829, 4.864, 4.496], [14.464, 9.348, 12.805], [8.464, 4.396, 4.122], [14.386, 10.802, 3.955], [0.601, 3.451, 9.668], [1.259, 5.63, 12.346], [5.125, 5.776, 12.808], [13.188, 0.859, 7.883], [0.443, 2.536, 6.11], [2.991, 5.554, 14.122], [11.762, 11.99, 0.509], [2.111, 3.403, 11.578], [14.698, 13.144, 12.957]], "Sb": [[14.12, 4.426, 13.6], [0.149, 2.738, 3.417], [8.66, 0.48, 11.15], [4.886, 1.067, 9.062], [11.634, 7.145, 13.875], [9.575, 12.747, 12.169], [11.34, 6.134, 7.595], [7.765, 4.171, 6.749], [4.66, 3.899, 2.794], [11.633, 2.679, 5.833], [11.796, 6.562, 10.442], [13.88, 8.154, 4.027], [10.07, 9.796, 5.906], [1.46, 6.189, 7.591], [12.781, 11.383, 12.226], [3.548, 14.298, 0.2], [13.515, 0.626, 11.661], [8.452, 3.935, 14.604], [11.488, 1.611, 0.935], [4.288, 12.834, 7.613], [5.132, 13.495, 12.71], [1.875, 0.51, 2.993], [13.32, 9.107, 0.372], [13.151, 3.574, 10.993], [0.86, 12.474, 8.888], [13.517, 13.655, 6.207], [2.342, 8.556, 10.572], [11.346, 11.97, 3.193], [8.197, 14.321, 0.547], [4.261, 5.083, 10.343], [1.582, 11.106, 13.326], [9.769, 0.663, 4.91], [3.982, 11.792, 4.887], [5.236, 11.015, 9.658], [14.03, 13.451, 0.688], [1.486, 10.535, 5.916], [0.528, 0.635, 9.464], [3.978, 8.861, 8.164], [8.37, 8.473, 11.484], [4.101, 8.315, 2.199], [13.043, 11.696, 9.395], [10.224, 3.552, 8.16], [7.369, 10.25, 2.339], [11.646, 14.309, 9.508], [7.213, 13.257, 7.44], [4.193, 1.519, 4.379], [7.505, 6.889, 4.173], [9.982, 6.042, 1.082], [2.735, 8.182, 14.532], [8.828, 1.963, 1.956]], "Te": [[3.452, 2.282, 14.834], [12.695, 14.745, 3.695], [8.584, 12.813, 3.161], [2.892, 3.265, 6.532], [8.879, 7.491, 7.143], [12.041, 4.409, 2.18], [0.834, 1.879, 13.532], [6.695, 0.988, 13.186], [1.524, 14.213, 5.56], [10.853, 9.224, 10.139], [6.22, 9.961, 5.059], [0.295, 7.183, 1.238], [10.448, 13.427, 6.84], [14.079, 4.908, 6.447], [5.116, 5.603, 5.07], [14.79, 8.051, 9.126], [5.521, 14.633, 2.189], [5.245, 8.384, 12.712], [7.294, 1.411, 6.272], [9.563, 9.129, 13.975], [10.648, 2.739, 13.304], [6.599, 7.193, 1.402], [9.17, 5.714, 11.351], [6.38, 3.265, 10.127], [10.372, 8.966, 3.188], [0.956, 11.478, 1.821], [1.746, 7.798, 5.127], [3.165, 0.36, 11.239], [4.727, 10.978, 1.447], [7.37, 11.657, 13.608], [5.831, 6.883, 8.83], [8.039, 10.9, 8.804], [1.986, 4.797, 2.874], [12.799, 9.359, 6.555]]}}, "run_times": ["melt and quench on a learned NEP in LAMMPS, and an anneal on PET-MAD-S 1.6, 6 runs (100 atoms): 983 to 1,338 s each on 4 vCPUs (AMD EPYC).", "r²SCAN+rVV10 relaxation in VASP, 6 runs (100 atoms): 1,009 to 1,937 s each on 16 vCPUs (AMD EPYC).", "r²SCAN response to a field in VASP, 3 runs (100 atoms): 2,027 to 4,523 s each on 16 vCPUs (AMD EPYC, Intel Xeon).", "r²SCAN+rVV10 force constants in VASP, 2 runs (100 atoms): 580 to 851 s each on 16 vCPUs (AMD EPYC, Intel Xeon).", "r²SCAN+rVV10 elastic constants in VASP, 6 runs (100 atoms): 1,017 to 1,529 s each on 16 vCPUs (AMD EPYC, Intel Xeon).", "HSE06 levels in VASP, 4 runs (100 atoms): 158 to 398 s each on 16 vCPUs (AMD EPYC, Intel Xeon).", "r²SCAN optical spectrum in VASP, 4 runs (100 atoms): 643 to 720 s each on 16 vCPUs (AMD EPYC, Intel Xeon).", "r²SCAN response to a field in VASP, with no result: 98 s on 16 vCPUs (AMD EPYC)."]}